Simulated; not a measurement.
{"material": "Ti₃Pd₅ on CdZnTe₂(110)", "family": "metallic compounds on III–V and II–VI semiconductors", "design": {"semiconductor": "CdZnTe2", "face": "(110)", "contact": "Ti3Pd5"}, "name": "Ti₃Pd₅ on CdZnTe₂(110)", "semiconductor": "CdZnTe2", "semiconductor_face": "(110)", "contact": "Ti3Pd5", "contact_structure": "relaxed from COD 1522190", "contact_space_group": "P4/mmm", "spin": "none, so any magnetic order is left out", "terminating_element": null, "segregated_element": null, "method": "Periodic cells of alternating semiconductor and contact, each with two interfaces and its own orientation of the contact, which takes the strain. The learned potential PET-MAD chose each cell's endings and arrangement. Our DFT code then relaxed all but the semiconductor's middle in r²SCAN (PAW, 480 eV). A barrier joins r²SCAN's Fermi level to the bulk's HSE06 band edges through the electrostatic potential in that middle, with spin–orbit coupling in the valence edge. It and the interface energy are means of the cell's two interfaces. The interface energy is against the bulk semiconductor and the strained contact, whose strain energy is the learned potential's, at the chemical potentials given, which are in the middle of any range that is left free, and against the pure element for any added atoms. That with no reservoir has each cell at the potentials that favour it least, of those that the two crystals allow with the difference between the two mixed elements held as given. A relaxation has settled once its forces are under 0.12 eV/Å and the next step promises under 0.03 eV, or once they are under 0.35 eV/Å and two steps have gained under 0.03 eV.", "check_against_measurements": {"summary": "This method failed its comparison with measurements on such contacts. Against 47 published barriers of cleanly laid contacts on III–V crystals, nearly all pure metals and two on an antimony-covered face, it was 0.30 eV off (root mean square), and 0.19 eV too low on average. The difference between two contacts on one crystal was 0.22 eV off, which is worse than the 0.17 eV of predicting none, though the difference between two semiconductors under one metal did beat that. These compounds, the ordered alloys and interface energies are unchecked. So these values are this method's, and aren't known to be a real contact's.", "properties": {}}, "notes": ["with one cell, the barrier is that of the arrangement found, and another search could give a different one", "every interface is clean and at 0 K; the search lets the outer 3 to 4 Å of each crystal mix, which for a reactive metal can take up most or all of the contact, as that may be only 11 Å thick", "the search is short and can miss the lowest arrangement, and the barriers have no image lowering or band bending", "the k-mesh is shifted to leave out the zone's centre, so states at a band's very edge aren't sampled; a negative barrier means that the Fermi level lies in the band, and its size is rough", "VASP supplied the band edges' small steps from the k-mesh to the true extrema, and the spin–orbit shift", "the two mixed elements' chemical potentials differ as the energies of formation of CdTe and ZnTe do, or as nearly as the contact allows", "CdZnTe₂ is an ordered crystal, which stands for the alloy with equal parts", "a parent compound's calculated gap is 0.2 to 0.4 eV too narrow, so this crystal's is probably narrower than the real alloy's", "the comparison with measurements above has no II–VI crystal; in a separate one, electron barriers on ZnS, ZnTe and CdTe were nearly 0.4 eV too low"], "electron_barrier_eV": 0.41, "hole_barrier_eV": 1.07, "hse06_band_gap_eV": 1.48, "interface_energy_J_per_m2": 0.43, "interface_energy_with_no_reservoir_J_per_m2": 0.96, "values_are": "means over the cells", "cells_without_a_result": 0, "barrier_standard_error_eV": 0.14, "barrier_standard_error_is": "from the 0.14 eV by which such a contact's cells usually scatter", "chemical_potentials_against_the_elements_eV": {"Cd": -0.56, "Zn": -0.56, "Te": -0.56, "Ti": -0.86, "Pd": -0.51}, "cells": [{"contact_face": "(001)", "contact_strains_percent": [2.3, -2.7], "area_angstrom2": 85.5, "formula": "Cd18Pd50Te40Ti24Zn21", "electron_barrier_eV": 0.41, "hole_barrier_eV": 1.07, "interface_energy_J_per_m2": 0.43, "k_mesh": [4, 2, 1], "largest_force_eV_per_angstrom": 0.074, "relaxation_settled": true, "thickest_mixed_layer_angstrom": 0.0, "contact_atoms": 74, "contact_atoms_over_3.6_angstrom_from_the_semiconductors": 43, "structure_from_the_learned_potential": {"lattice_angstrom": [[0.0, 6.376, 0.0], [-13.403, 0.0, 0.0], [5.893, 3.129, 41.765]], "species": ["Pd", "Pd", "Pd", "Pd", "Pd", "Pd", "Pd", "Pd", "Ti", "Ti", "Ti", "Ti", "Ti", "Ti", "Ti", "Ti", "Pd", "Pd", "Pd", "Pd", "Pd", "Pd", "Pd", "Pd", "Zn", "Zn", "Zn", "Te", "Te", "Te", "Te", "Te", "Te", "Te", "Cd", "Cd", "Cd", "Zn", "Te", "Zn", "Te", "Zn", "Te", "Te", "Cd", "Te", "Cd", "Te", "Cd", "Zn", "Te", "Zn", "Te", "Zn", "Te", "Te", "Cd", "Te", "Cd", "Te", "Cd", "Zn", "Te", "Zn", "Te", "Zn", "Te", "Te", "Cd", "Te", "Cd", "Te", "Cd", "Zn", "Te", "Zn", "Te", "Zn", "Te", "Te", "Cd", "Te", "Cd", "Te", "Cd", "Te", "Zn", "Te", "Zn", "Zn", "Te", "Cd", "Cd", "Te", "Te", "Cd", "Te", "Te", "Te", "Te", "Zn", "Zn", "Pd", "Pd", "Zn", "Pd", "Pd", "Pd", "Pd", "Pd", "Pd", "Pd", "Pd", "Ti", "Ti", "Ti", "Ti", "Ti", "Ti", "Ti", "Ti", "Pd", "Pd", "Pd", "Pd", "Pd", "Pd", "Pd", "Pd", "Pd", "Pd", "Pd", "Pd", "Pd", "Pd", "Pd", "Pd", "Ti", "Ti", "Ti", "Ti", "Ti", "Ti", "Ti", "Ti", "Pd", "Pd", "Pd", "Pd", "Pd", "Pd", "Pd", "Pd"], "cartesian_positions_angstrom": [[-5.02, 0.45, -16.842], [-8.397, 0.451, -16.844], [-5.035, 3.545, -16.836], [-8.381, 3.543, -16.839], [-1.649, 3.55, -16.742], [-1.672, 0.447, -16.741], [-11.767, 3.539, -16.742], [-11.744, 0.458, -16.741], [-6.707, 5.178, -15.631], [-3.383, 5.168, -15.571], [-10.032, 5.168, -15.569], [-6.706, 1.989, -15.566], [-13.406, 5.2, -15.498], [-3.369, 2.003, -15.499], [-10.041, 2.003, -15.499], [-13.41, 1.994, -15.437], [-5.104, 0.282, -14.12], [-8.307, 0.28, -14.122], [-5.133, 3.654, -14.095], [-8.287, 3.655, -14.097], [-1.808, 0.247, -13.994], [-11.614, 0.247, -13.996], [-1.724, 3.764, -13.993], [-11.704, 3.764, -13.993], [-9.895, 5.191, -12.664], [-3.525, 5.19, -12.662], [-0.01, 5.27, -12.637], [-13.405, 1.931, -12.622], [-10.025, 2.013, -12.527], [-3.378, 2.014, -12.519], [-6.702, 1.921, -12.524], [-8.944, 5.044, -10.084], [-4.468, 5.047, -10.081], [-13.407, 4.846, -9.984], [-6.704, 3.351, -9.967], [-11.089, 3.256, -9.867], [-2.32, 3.259, -9.861], [-8.932, 0.018, -7.783], [-11.179, 1.42, -7.803], [-4.48, 0.021, -7.78], [-6.707, 1.497, -7.857], [-13.406, -0.023, -7.794], [-2.234, 1.42, -7.8], [-8.936, 4.912, -5.585], [-11.169, 3.188, -5.585], [-4.468, 4.912, -5.585], [-6.702, 3.188, -5.585], [-13.403, 4.912, -5.585], [-2.234, 3.188, -5.585], [-8.936, 0.0, -3.351], [-11.169, 1.464, -3.351], [-4.468, 0.0, -3.351], [-6.702, 1.464, -3.351], [-13.403, 0.0, -3.351], [-2.234, 1.464, -3.351], [-8.936, 4.912, -1.117], [-11.169, 3.188, -1.117], [-4.468, 4.912, -1.117], [-6.702, 3.188, -1.117], [-13.403, 4.912, -1.117], [-2.234, 3.188, -1.117], [-8.936, 0.0, 1.117], [-11.169, 1.464, 1.117], [-4.468, 0.0, 1.117], [-6.702, 1.464, 1.117], [-13.403, 0.0, 1.117], [-2.234, 1.464, 1.117], [-8.936, 4.912, 3.351], [-11.169, 3.188, 3.351], [-4.468, 4.912, 3.351], [-6.702, 3.188, 3.351], [-13.403, 4.912, 3.351], [-2.234, 3.188, 3.351], [-8.936, 0.0, 5.585], [-11.169, 1.464, 5.585], [-4.468, 0.0, 5.585], [-6.702, 1.464, 5.585], [-13.403, 0.0, 5.585], [-2.234, 1.464, 5.585], [-8.948, 4.926, 7.847], [-11.154, 3.17, 7.82], [-4.469, 4.9, 7.808], [-6.716, 3.206, 7.778], [-13.37, 4.922, 7.824], [-2.208, 3.217, 7.774], [-2.225, 1.431, 9.968], [-13.373, 0.035, 10.029], [-6.692, 1.441, 9.992], [-4.449, 6.376, 10.013], [-8.944, 0.032, 10.059], [-11.155, 1.508, 10.122], [-6.712, 3.313, 12.026], [-2.276, 3.249, 12.044], [-13.404, 4.954, 12.259], [-4.464, 4.97, 12.284], [-11.146, 3.284, 12.308], [-8.931, 5.066, 12.397], [-1.526, 1.886, 14.52], [-6.903, 1.884, 14.575], [-10.915, 1.791, 14.802], [-0.77, 5.173, 14.826], [-7.715, 5.135, 14.902], [-10.73, 5.181, 14.891], [-4.199, 2.034, 14.991], [-4.182, 5.031, 15.02], [-12.703, 3.559, 16.272], [-9.022, 3.409, 16.299], [-12.726, 0.322, 16.311], [-8.95, 0.483, 16.32], [-2.424, 0.152, 16.335], [-5.931, 0.138, 16.347], [-2.312, 3.672, 16.34], [-6.042, 3.677, 16.36], [-10.85, 5.126, 17.464], [-4.174, 1.944, 17.551], [-10.886, 1.952, 17.679], [-4.163, 5.109, 17.83], [-0.815, 1.937, 17.837], [-0.811, 5.125, 17.895], [-7.542, 5.129, 17.905], [-7.488, 1.943, 17.906], [-12.438, 3.559, 19.02], [-9.314, 0.341, 19.027], [-9.294, 3.544, 19.028], [-12.426, 0.323, 19.031], [-2.565, 0.435, 19.064], [-2.563, 3.444, 19.073], [-5.772, 0.399, 19.086], [-5.774, 3.483, 19.098], [-7.577, 1.937, 20.645], [-4.18, 1.936, 20.743], [-0.743, 1.939, 20.607], [-10.868, 1.947, 20.69], [-7.527, 5.135, 20.624], [-4.141, 5.133, 20.666], [-0.836, 5.13, 20.6], [-10.856, 5.123, 20.707], [-5.856, 0.342, 22.026], [-2.488, 0.351, 22.011], [-12.53, 0.336, 22.008], [-9.188, 0.344, 22.033], [-5.85, 3.532, 22.024], [-2.494, 3.524, 22.01], [-12.53, 3.539, 22.009], [-9.188, 3.532, 22.033], [-7.509, 1.947, 23.407], [-4.214, 1.93, 23.429], [-0.812, 1.942, 23.351], [-10.831, 1.931, 23.407], [-7.522, 5.116, 23.366], [-4.21, 5.135, 23.37], [-0.814, 5.121, 23.328], [-10.82, 5.135, 23.395]]}, "structure_relaxed_in_r2scan": {"lattice_angstrom": [[0.0, 6.376, 0.0], [-13.403, 0.0, 0.0], [5.888, 3.134, 41.77]], "species": ["Pd", "Pd", "Pd", "Pd", "Pd", "Pd", "Pd", "Pd", "Ti", "Ti", "Ti", "Ti", "Ti", "Ti", "Ti", "Ti", "Pd", "Pd", "Pd", "Pd", "Pd", "Pd", "Pd", "Pd", "Zn", "Zn", "Zn", "Te", "Te", "Te", "Te", "Te", "Te", "Te", "Cd", "Cd", "Cd", "Zn", "Te", "Zn", "Te", "Zn", "Te", "Te", "Cd", "Te", "Cd", "Te", "Cd", "Zn", "Te", "Zn", "Te", "Zn", "Te", "Te", "Cd", "Te", "Cd", "Te", "Cd", "Zn", "Te", "Zn", "Te", "Zn", "Te", "Te", "Cd", "Te", "Cd", "Te", "Cd", "Zn", "Te", "Zn", "Te", "Zn", "Te", "Te", "Cd", "Te", "Cd", "Te", "Cd", "Te", "Zn", "Te", "Zn", "Zn", "Te", "Cd", "Cd", "Te", "Te", "Cd", "Te", "Te", "Te", "Te", "Zn", "Zn", "Pd", "Pd", "Zn", "Pd", "Pd", "Pd", "Pd", "Pd", "Pd", "Pd", "Pd", "Ti", "Ti", "Ti", "Ti", "Ti", "Ti", "Ti", "Ti", "Pd", "Pd", "Pd", "Pd", "Pd", "Pd", "Pd", "Pd", "Pd", "Pd", "Pd", "Pd", "Pd", "Pd", "Pd", "Pd", "Ti", "Ti", "Ti", "Ti", "Ti", "Ti", "Ti", "Ti", "Pd", "Pd", "Pd", "Pd", "Pd", "Pd", "Pd", "Pd"], "cartesian_positions_angstrom": [[-5.02, 0.416, -16.836], [-8.391, 0.424, -16.834], [-5.023, 3.562, -16.832], [-8.388, 3.554, -16.831], [-1.657, 3.556, -16.735], [-1.658, 0.429, -16.734], [-11.763, 3.544, -16.734], [-11.761, 0.44, -16.734], [-6.708, 5.17, -15.578], [-3.362, 5.174, -15.536], [-10.054, 5.174, -15.54], [-6.704, 1.991, -15.566], [-13.407, 5.185, -15.464], [-3.367, 1.995, -15.491], [-10.048, 1.996, -15.487], [-13.412, 1.998, -15.402], [-5.121, 0.28, -14.108], [-8.293, 0.28, -14.108], [-5.099, 3.677, -14.099], [-8.315, 3.677, -14.099], [-1.748, 0.238, -13.992], [-11.666, 0.238, -13.993], [-1.726, 3.767, -13.99], [-11.686, 3.766, -13.989], [-9.922, 5.205, -12.649], [-3.492, 5.205, -12.648], [-0.006, 5.232, -12.604], [-13.408, 1.946, -12.562], [-10.022, 1.978, -12.512], [-3.391, 1.979, -12.514], [-6.706, 1.978, -12.54], [-8.952, 5.036, -10.076], [-4.456, 5.036, -10.074], [-13.407, 4.842, -9.955], [-6.704, 3.347, -9.982], [-11.101, 3.227, -9.956], [-2.309, 3.226, -9.956], [-8.939, 0.024, -7.802], [-11.177, 1.448, -7.811], [-4.468, 0.025, -7.801], [-6.704, 1.497, -7.846], [-13.405, -0.002, -7.808], [-2.229, 1.447, -7.811], [-8.936, 4.912, -5.585], [-11.169, 3.188, -5.585], [-4.468, 4.912, -5.585], [-6.702, 3.188, -5.585], [-13.403, 4.912, -5.585], [-2.234, 3.188, -5.585], [-8.936, 0.0, -3.351], [-11.169, 1.464, -3.351], [-4.468, 0.0, -3.351], [-6.702, 1.464, -3.351], [-13.403, 0.0, -3.351], [-2.234, 1.464, -3.351], [-8.936, 4.912, -1.117], [-11.169, 3.188, -1.117], [-4.468, 4.912, -1.117], [-6.702, 3.188, -1.117], [-13.403, 4.912, -1.117], [-2.234, 3.188, -1.117], [-8.936, 0.0, 1.117], [-11.169, 1.464, 1.117], [-4.468, 0.0, 1.117], [-6.702, 1.464, 1.117], [-13.403, 0.0, 1.117], [-2.234, 1.464, 1.117], [-8.936, 4.912, 3.351], [-11.169, 3.188, 3.351], [-4.468, 4.912, 3.351], [-6.702, 3.188, 3.351], [-13.403, 4.912, 3.351], [-2.234, 3.188, 3.351], [-8.936, 0.0, 5.585], [-11.169, 1.464, 5.585], [-4.468, 0.0, 5.585], [-6.702, 1.464, 5.585], [-13.403, 0.0, 5.585], [-2.234, 1.464, 5.585], [-8.948, 4.927, 7.827], [-11.157, 3.171, 7.833], [-4.47, 4.9, 7.79], [-6.719, 3.206, 7.795], [-13.372, 4.922, 7.81], [-2.212, 3.221, 7.79], [-2.226, 1.434, 9.971], [-13.373, 0.04, 10.026], [-6.691, 1.44, 9.998], [-4.449, 6.369, 10.008], [-8.946, 0.028, 10.061], [-11.154, 1.519, 10.125], [-6.733, 3.308, 12.052], [-2.238, 3.232, 12.086], [-13.416, 4.966, 12.24], [-4.45, 4.93, 12.232], [-11.141, 3.302, 12.341], [-8.919, 5.075, 12.384], [-1.44, 1.915, 14.588], [-6.903, 1.91, 14.605], [-10.878, 1.797, 14.812], [-0.717, 5.163, 14.859], [-7.691, 5.133, 14.902], [-10.766, 5.175, 14.956], [-4.175, 1.964, 15.004], [-4.191, 5.115, 14.961], [-12.722, 3.459, 16.281], [-9.012, 3.408, 16.31], [-12.722, 0.388, 16.329], [-8.979, 0.44, 16.352], [-2.42, 0.148, 16.333], [-5.944, 0.138, 16.338], [-2.373, 3.707, 16.337], [-5.99, 3.701, 16.345], [-10.877, 5.118, 17.52], [-4.174, 1.935, 17.568], [-10.883, 1.937, 17.704], [-4.172, 5.119, 17.784], [-0.848, 1.936, 17.848], [-0.822, 5.119, 17.887], [-7.539, 5.12, 17.896], [-7.486, 1.938, 17.884], [-12.48, 3.541, 19.018], [-9.275, 0.34, 19.054], [-9.268, 3.53, 19.039], [-12.478, 0.329, 19.038], [-2.55, 0.393, 19.067], [-2.558, 3.476, 19.072], [-5.793, 0.38, 19.074], [-5.786, 3.492, 19.082], [-7.547, 1.938, 20.637], [-4.174, 1.931, 20.731], [-0.785, 1.94, 20.621], [-10.885, 1.942, 20.678], [-7.519, 5.122, 20.62], [-4.17, 5.13, 20.673], [-0.831, 5.119, 20.608], [-10.872, 5.117, 20.696], [-5.861, 0.343, 22.031], [-2.497, 0.344, 22.022], [-12.536, 0.339, 22.012], [-9.196, 0.342, 22.017], [-5.858, 3.529, 22.032], [-2.501, 3.528, 22.026], [-12.537, 3.532, 22.018], [-9.195, 3.531, 22.02], [-7.521, 1.939, 23.403], [-4.216, 1.933, 23.438], [-0.824, 1.936, 23.368], [-10.829, 1.933, 23.411], [-7.532, 5.123, 23.375], [-4.21, 5.128, 23.397], [-0.812, 5.124, 23.352], [-10.831, 5.129, 23.407]]}}], "notes_on_the_results": {"notes": ["the search could add or remove atoms at the chemical potentials given, as if from a reservoir, and the interface energy includes what that gained; had the two crystals been their only source, with pure elements left over or the alloy's proportions shifted, the same cells would give 0.96 J/m², or less if those elements reacted in turn"]}, "run_times": ["structure search with the learned potential PET-MAD (153 atoms): 891 s on 16 vCPUs (Intel Xeon).", "r²SCAN relaxation in our DFT code (153 atoms): 261 s on 16 vCPUs (Intel Xeon).", "r²SCAN single point in our DFT code (153 atoms): 383 s on 60 vCPUs (AMD EPYC)."]}